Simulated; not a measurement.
{"formula": "CaCuGe2O6", "space_group": "C2/c", "property": "lattice thermal conductivity", "of": {"temperature_K": 300}, "method": {"name": "harmonic phonons by finite displacements in r²SCAN", "program": "Our DFT code for the forces and phonopy 4.13 for the interpolation, with our own scripts for the force constants and sums", "known_error": "In our tests of r²SCAN, 11 of 136 crystals with a measured structure had an imaginary mode, and in 7 crystals whose lowest mode was at 20i to 73i cm⁻¹, VASP's lay within 9 cm⁻¹ of it."}, "notes": ["Wavevectors q are in the reciprocal axes of the conventional cell.", "The remaining notes are on the crystal's structure and ground state.", "A real form can lie above another if it is made at high pressure or temperature. DFT can also misrank two forms, as r²SCAN puts rutile above anatase, and hcp Co above bcc.", "r²SCAN can choose the wrong magnetic order, or give one to a crystal that really has none."], "caution": "Some of these results are doubtful; see the notes after them.", "structure": {"cell": {"a": 10.281, "b": 9.068, "c": 5.373, "beta": 107.49}, "sites": [["Ca", "4e", 0, 0.197, 0.25], ["Cu", "4e", 0, 0.5955, 0.25], ["Ge", "8f", 0.2181, 0.0988, 0.7879], ["O", "8f", 0.105, 0.4055, 0.1171], ["O", "8f", 0.1422, 0.2623, 0.6626], ["O", "8f", 0.1428, 0.028, 0.0226]], "relaxed_in": "r²SCAN", "starting_structure": "a measured one from the Crystallography Open Database"}, "values": {"conductivity_W_per_m_K": null}, "ground_state": {"method": "r²SCAN", "program": "our DFT code", "energy_above_hull_meV_per_atom": 49, "magnetic_order": "antiferromagnetic"}, "notes_on_the_results": {"notes": ["No conductivity was calculated, since the Boltzmann equation needs every phonon to be real.", "There are imaginary modes at 1 of the 6 wavevectors that were calculated. The lowest calculated mode is 55i cm⁻¹ at the zone-boundary point q = (1, 0, 0). It has 52% of its kinetic energy on O, 25% on Ge and 16% on Ca. O moves furthest. So the crystal would distort at 0 K, unless zero-point motion prevents it. Heat can make such a structure stable, which harmonic phonons can't show.", "The remaining notes are on the crystal's structure and ground state.", "Another structure of this formula, a measured one (COD 2100248) in space group P2_1/c, lies 12 meV per atom below the crystal.", "Without a U, the gap in r²SCAN of a compound with moments on an open d shell can be several times too narrow."]}, "run_times": {"this_property": ["Our DFT code, r²SCAN single point, 139 runs (spin-polarised): from 47 s (20 atoms, 240 k-points) to 3.8 min (40 atoms, 120 k-points) on 16 vCPUs (AMD EPYC), summing to 4.7 h.", "Our DFT code, PBEsol+U single point, 4 runs (20 atoms, spin-polarised): from 16 s (24 k-points, light settings) to 29 s (45 k-points) on 4 vCPUs (AMD EPYC), summing to 89 s.", "Our DFT code, PBEsol+U single point (20 atoms, 168 k-points, spin-polarised): 27 s on 16 vCPUs (AMD EPYC).", "Our DFT code, PBEsol+U search for the lowest filling of the orbitals, 2 runs (20 atoms, 12 k-points, spin-polarised, light settings): 17 to 35 s each on 4 vCPUs (AMD EPYC).", "Our DFT code, PBEsol+U relaxation (20 atoms, 45 k-points, spin-polarised, 7 steps): 26 s on 16 vCPUs (AMD EPYC).", "Our DFT code, PBEsol+U single point with band energies, 3 runs (20 atoms, 168 k-points, spin-polarised): from 25 s (bands at 17 k-points) to 48 s (bands at 88 k-points) on 16 vCPUs (AMD EPYC), summing to 1.8 min.", "Our DFT code, PBEsol+U DFPT permittivity and Born charges with their ground state (20 atoms, 60 k-points, further k-points of its own for the field's response, spin-polarised): 63 s on 16 vCPUs (AMD EPYC).", "phonopy, phonon spectrum and thermal properties from given force constants (20 atoms): 6 s on 4 vCPUs (AMD EPYC).", "phonopy, phonon density of states from given force constants (20 atoms): 3 s on 4 vCPUs (AMD EPYC).", "Together these used 77 vCPU-hours."]}}